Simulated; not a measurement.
{"formula": "MgAg8Au2", "space_group": "C2/m", "property": "optical response and colour of a metal", "method": {"name": "r²SCAN", "program": "dft", "known_error": "In our tests on 21 metals, its reflectance near 633 nm missed the measured one by 4 percentage points in the median, but by 19 to 28 in copper, TiN and AuAl₂, and in an earlier test by 38 in VN."}, "notes": ["The spectrum is that of independent particles, without local fields or spin–orbit coupling. The free electrons' damping isn't calculated, but taken as 0.1 eV. The transitions between bands are smeared by 0.1 eV, and their lifetimes, which would smooth peaks and dips, are left out.", "A reflectance is a flat surface's at normal incidence, and the colour is that of its mirror reflection in daylight. They and ε are means over polarisations. The film is free-standing and has that mean ε, and the sunlight is AM1.5G. The sphere is far smaller than the wavelength, and a value for a range is a mean over photon energy. The dip is the lowest clear local minimum from 390 to 750 nm, and its place is only rough.", "r²SCAN puts the filled d bands of Ag too high, so any transitions from them begin too low, in a true metal by some tenths of an eV.", "The lowest plasmon is taken as the first energy at which ε₁ rises through zero with an ε₂ under 2, or under 5 if that zero is sharp."], "structure": {"cell": {"a": 14.806, "b": 4.108, "c": 6.515, "beta": 105.36}, "sites": [["Mg", "2a", 0, 0, 0], ["Ag", "4i", 0.0903, 0, 0.4547], ["Ag", "4i", 0.1819, 0, 0.9109], ["Ag", "4i", 0.3647, 0, 0.817], ["Ag", "4i", 0.4536, 0, 0.2711], ["Au", "4i", 0.2725, 0, 0.3619]], "relaxed_in": "r²SCAN", "starting_structure": "a calculated one from the Alexandria database"}, "values": {"unscreened_plasma_energy_of_free_electrons_eV": 7.49, "least_unscreened_plasma_energy_over_polarisations_eV": 7.38, "polarisation_of_plasmon_and_onset": "none, as they are those of the mean ε", "lowest_plasmon_eV": null, "interband_onset_eV": null, "reflectance_percent": {"450 nm": 74, "550 nm": 92, "633 nm": 93, "650 nm": 94}, "permittivity_at_633_nm": {"ε1": -18, "ε2": 2.7}, "dip_in_reflectance": {"wavelength_nm": 400, "reflectance_percent": 35}, "interband_ε2": {"0.5 eV": 118, "0.75 eV": 39, "1 eV": 15, "1.25 eV": 7.3, "1.5 eV": 4.2, "2 eV": 1.9, "3 eV": 3.2, "5 eV": 3.9}, "plasmonic_quality_−ε1/ε2_at_633_nm": 6.5, "colour_CIELAB": {"L*": 97, "a*": -5, "b*": 15, "C*": 16}, "sunlight_absorbed_by_an_opaque_piece_percent": 12, "daylight_through_a_10_nm_film_percent": 56, "width_of_hyperbolic_range_eV": 0.0, "absorption_of_a_small_sphere_in_water_um2_per_um3": {"400 to 700 nm": 43, "700 to 1350 nm": 0.78}, "mean_interband_ε2_from_800_to_2500_nm": 27}, "ground_state": {"method": "r²SCAN", "program": "dft", "energy_above_hull_meV_per_atom": 52, "magnetic_order": "none"}, "notes_on_the_results": {"notes": ["The free electrons' plasma energy is 7.49 eV (7.7 at 30° from c, 7.4 at 45° from a and 7.4 along b). The mean ε₁ first rises through zero at 6.91 eV, but with an ε₂ of 2.4 that is too damped to count as a plasmon. With such a loss a zero counts only if its width is under a fifth of its energy, and this one's width is more than that energy. The mean ε has no plasmon up to 22 eV.", "Up to 8 eV, the mean ε₂ of the transitions between bands has a local peak of 5.6 at 3.5 eV. It is already over 1 at 0.3 eV, the lowest energy that is looked at, so no onset is given.", "Between 0.5 and 5 eV, a small sphere of it in water absorbs with its most prominent peak at 2.78 eV, where its cross-section for each volume is 166 μm² per μm³ and ε is −3.7 + 1.6i. The sphere's plasmon needs ε₁ near −3.5 and a small ε₂.", "From 6.87 eV to 6.97 eV, ε₁ is negative for one polarisation and positive for another. But to count as hyperbolic it has to be larger in size than ε₂ in both, and no such range is 0.05 eV wide. Within that stretch it comes nearest at 6.92 eV, where ε is −0.03 + 2.3i at 45° from c and 0.03 + 2.4i at 30° from a."]}, "run_times": {"this_property": ["r²SCAN single point with independent-particle optics (11 atoms, 360 k-points, 180-point k-mesh for the optics, 159 bands, k·p interpolation between the k-points): 58 s on 16 vCPUs (Intel Xeon)."]}}